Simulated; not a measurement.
{"formula": "Pt9CuSn2", "space_group": "P4/mmm", "property": "Bader charges", "method": {"name": "r²SCAN, with Bader's analysis of the density", "program": "our DFT code", "known_error": "In our tests on over 100 crystals, our DFT code's and VASP's mean charges of an element differed by 0.01 e in the median, and by about 0.3 e at most, in perchlorates, where our DFT code's match a calculation with all the electrons."}, "notes": ["Sites are numbered by element in the order of the structure's list, and are given only where an element's atoms differ by 0.05 e or more.", "A Bader charge is not an oxidation state: in a salt it's usually smaller, and in an alloy it also counts how the atoms share the space.", "Our own script averages the atoms' charges, and gives any maximum of the density on a bond between two like atoms of a non-metal or metalloid to those atoms.", "Electrons between the atoms, as in an electride, count as an atom's unless the density has a maximum there.", "The values leave out spin–orbit coupling."], "structure": {"cell": {"a": 3.972, "c": 11.927}, "sites": [["Pt", "1a", 0, 0, 0], ["Pt", "2e", 0, 0.5, 0.5], ["Pt", "2g", 0, 0, 0.3306], ["Pt", "4i", 0, 0.5, 0.1571], ["Cu", "1c", 0.5, 0.5, 0], ["Sn", "2h", 0.5, 0.5, 0.3244]], "relaxed_in": "r²SCAN", "starting_structure": "a calculated one from the Alexandria database"}, "values": {"mean_charges_e": {"Pt": -0.33, "Cu": 0.48, "Sn": 1.25}, "charges_of_unlike_sites_e": {"Pt1": -0.13, "Pt2": -0.37, "Pt3": -0.44, "Pt4": -0.3}, "mean_basin_volumes_Å3": {"Pt": 16.8, "Cu": 10.1, "Sn": 13.3}}, "ground_state": {"method": "r²SCAN", "program": "our DFT code", "energy_above_hull_meV_per_atom": 24, "magnetic_order": "none"}, "run_times": {"this_property": ["Our DFT code, r²SCAN single point with Bader charges (12 atoms, 486 k-points): 48 s on 4 vCPUs (Intel Xeon)."]}}